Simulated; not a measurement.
{"formula": "C5H6N2NiO6", "space_group": "P-1", "property": "relaxed structure and formation energy", "method": {"name": "r²SCAN+U+rVV10 (U = 2.4 eV on Ni)", "program": "dft", "known_error": "On molecular and organic crystals with hydrogen in our tests, none with a Hubbard U, it put 14 formation energies 0.1 eV per atom below their measured enthalpies, and made volumes 5% too small, on average. Its competing phases and elements may have used any of our builds. Put on one zero, their energies agreed within 0.13 meV per atom in nine of ten, but about one magnetic run in fifty ended in another state."}, "notes": ["The hull is built from a list of measured and predicted phases of these elements, in the same method. Most of those were relaxed by a learned potential and then loosely by DFT, which in a few left the potential's cell as it was.", "The energies of the metals with a U, and of O₂, F₂ and Cl₂, each have a shift that is fitted to measured formation enthalpies.", "The formation energy leaves out zero-point energy, which matters with so much hydrogen, and in our tests those of compounds rich in N–H bonds lay 0.06 to 0.19 eV per atom below their measured enthalpies.", "An organic compound can lie far above the hull and still keep, since its bonds change only over high barriers.", "The groups are judged by their atoms' distances, and leave out bonds to metals.", "A label such as C1 counts that element's sites, in the structure's order.", "In our tests on oxides of divalent Mn or Ni, the gap in r²SCAN with a U was mostly too narrow, by up to 1.8 eV.", "r²SCAN+U+rVV10 can choose the wrong magnetic order, or give one to a crystal that really has none."], "caution": "Some of these results are doubtful; see the notes after them.", "structure": {"cell": {"a": 6.808, "b": 7.286, "c": 8.485, "alpha": 106.83, "beta": 90.27, "gamma": 112.69}, "sites": [["Ni", "2i", 0.2086, 0.2174, 0.059], ["C", "2i", 0.1323, 0.2241, 0.7214], ["C", "2i", 0.2235, 0.2352, 0.5649], ["C", "2i", 0.419, 0.2461, 0.3596], ["C", "2i", 0.4199, 0.2366, 0.5214], ["C", "2i", 0.4199, 0.7384, 0.7575], ["O", "2i", 0.0451, 0.7605, 0.2606], ["O", "2i", 0.1202, 0.8892, 0.9967], ["O", "2i", 0.2433, 0.1936, 0.8222], ["O", "2i", 0.2584, 0.524, 0.1096], ["O", "2i", 0.2414, 0.7365, 0.7187], ["O", "2i", 0.476, 0.7273, 0.8969], ["N", "2i", 0.1175, 0.2421, 0.4325], ["N", "2i", 0.2328, 0.2471, 0.3073], ["H", "2i", 0.0316, 0.7568, 0.5809], ["H", "2i", 0.1258, 0.836, 0.0915], ["H", "2i", 0.1766, 0.8218, 0.8968], ["H", "2i", 0.1627, 0.5852, 0.1651], ["H", "2i", 0.3299, 0.6014, 0.0345], ["H", "2i", 0.4558, 0.7653, 0.401]], "relaxed_in": "r²SCAN+U+rVV10 (U = 2.4 eV on Ni)", "before_relaxation": {"source": "a measured one from the Crystallography Open Database", "space_group": "P-1", "cell": {"a": 6.817, "b": 7.376, "c": 8.505, "alpha": 105.54, "beta": 90.51, "gamma": 111.87}, "sites": [["Ni", "2i", 0.2046, 0.2155, 0.0565], ["C", "2i", 0.1273, 0.2234, 0.7187], ["C", "2i", 0.2184, 0.2343, 0.5629], ["C", "2i", 0.4139, 0.2461, 0.3588], ["C", "2i", 0.4149, 0.2385, 0.5197], ["C", "2i", 0.4246, 0.7398, 0.7599], ["O", "2i", 0.0517, 0.765, 0.2654], ["O", "2i", 0.1232, 0.8939, 0.9983], ["O", "2i", 0.2402, 0.1969, 0.8213], ["O", "2i", 0.2444, 0.5136, 0.1008], ["O", "2i", 0.249, 0.7408, 0.7215], ["O", "2i", 0.482, 0.73, 0.899], ["N", "2i", 0.111, 0.2384, 0.4289], ["N", "2i", 0.227, 0.2438, 0.3034], ["H", "2i", 0.0184, 0.7624, 0.5744], ["H", "2i", 0.118, 0.858, 0.075], ["H", "2i", 0.146, 0.839, 0.913], ["H", "2i", 0.309, 0.5812, 0.1969], ["H", "2i", 0.328, 0.5662, 0.037], ["H", "2i", 0.4735, 0.7636, 0.4139]]}}, "values": {"formation_energy_eV_per_atom": -0.755, "energy_above_hull_meV_per_atom": 140, "band_gap_eV": 3.39, "gap_is_direct": true, "least_direct_gap_eV": 3.39, "density_g_per_cm3": 2.24, "volume_Å3_per_atom": 9.21, "magnetic_order": "ferromagnetic", "kind_of_order_is_decided_in_this_method": false, "net_moment_μB_per_formula_unit": 2.0, "covalent_groups_of_non_metals_per_formula_unit": {"C5H2N2O4": 1, "H2O": 2}, "dimensions_of_bonding": 1, "is_polar": false, "nearest_neighbours_Å": {"O–H": 0.97, "N–H": 1.02, "C–H": 1.08, "C–O": 1.25, "N–N": 1.32, "C–N": 1.34, "Ni–O": 1.99}, "neighbours": {"Ni": "5 O at 1.99 to 2.13 Å and 1 N at 2.05 Å [NiO₅N octahedron, angles 80 to 100°]", "C1 and C5": "2 O at 1.25 to 1.28 Å (124 to 127° apart) and 1 C at 1.48 Å", "C2 and C3": "1 N at 1.34 to 1.36 Å and 2 C at 1.39 to 1.48 Å", "C4": "1 H at 1.08 Å and 2 C at 1.39 Å (C–C–C 104°)", "O1 and O5": "1 C at 1.25 to 1.26 Å", "O2": "2 H at 1.00 and 1.01 Å (113° apart) and 2 Ni at 2.07 and 2.13 Å (Ni–O–Ni 100°)", "O3 and O6": "1 C at 1.26 to 1.28 Å and 1 Ni at 1.99 to 2.04 Å (C–O–Ni 115 to 127°)", "O4": "2 H at 0.97 and 0.98 Å (109° apart) and 1 Ni at 2.04 Å", "N1": "1 H at 1.02 Å, 1 N at 1.32 Å and 1 C at 1.36 Å (N–N–C 111°)", "N2": "1 N at 1.32 Å, 1 C at 1.34 Å (N–N–C 106°) and 1 Ni at 2.05 Å", "H1": "1 N at 1.02 Å, facing 1 O at 1.92 Å (N–H···O 147°)", "H2 and H3": "1 O at 1.00 to 1.01 Å, facing 1 O at 1.59 to 1.70 Å (O–H···O 157 to 168°)", "H4 and H5": "1 O at 0.97 to 0.98 Å, facing 1 O at 1.77 Å (O–H···O 164 to 174°)", "H6": "1 C at 1.08 Å"}, "shortest_distances_of_other_pairs_Å": {"Ni–Ni": 3.21}, "lowest_mixture_of_other_formulas": [{"formula": "NH4CH2O2N", "space_group": "Ibam", "share_of_atoms": 0.275, "formation_energy_eV_per_atom": -0.74, "structure_is_from": "the Materials Project"}, {"formula": "NiCO3", "space_group": "R-3c", "share_of_atoms": 0.25, "formation_energy_eV_per_atom": -1.495, "structure_is_from": "the Materials Project"}, {"formula": "NH4HCO3", "space_group": "Pccn", "share_of_atoms": 0.25, "formation_energy_eV_per_atom": -0.981, "structure_is_from": "the Materials Project"}, {"formula": "C", "share_of_atoms": 0.125}, {"formula": "C3H3O3N3", "space_group": "C2/c", "share_of_atoms": 0.1, "formation_energy_eV_per_atom": -0.724, "structure_is_from": "the Materials Project"}], "energy_above_that_mixture_meV_per_atom": 140}, "measured": ["The calculation began from the structure of COD 7243379 (Ahmad et al., CrystEngComm, 2021, doi:10.1039/D1CE00815C).", "Measured: volume 9.54 Å³/atom (200 K, diffraction).", "Measured: volume 9.49 Å³/atom (100 K, diffraction)."], "notes_on_the_results": {"notes": ["DFT reaches this structure both by itself and after a learned potential has taken the relaxation's first steps. No distortion of lower symmetry was looked for, except any that an order of spins or orbitals brings, so the crystal may be unstable against one.", "Another state ties with parallel spins, which are shown by convention.", "The lowest orders that were compared lie within 1 meV per magnetic atom of each other, so in this method the crystal would order only below about 10 K, if at all, unless other pairs of spins couple more strongly.", "Through its 5 O and 1 N, Ni shares an edge with 1 Ni. That count leaves out C.", "The strongest bonds, judged by their lengths, form chains, and the shortest contact between those is O–H at 1.59 Å. Between atoms other than H it is O–O at 2.59 Å.", "The formation energy is relative to Ni's fitted energy, graphite, O₂'s fitted energy, N₂ molecules and H₂ molecules.", "The magnetic order is undecided, since the lowest states are too close to rank with confidence.", "The gap depends on the order: in r²SCAN+U+rVV10 and on the same k-points, another state, with opposed spins and no net moment, has a gap that is 0.21 eV wider.", "Occupations of the d shells' natural orbitals, out of 1 for each spin, with U = 2.4 eV on Ni: Ni, majority 1.00 × 3, 0.99 × 2 and minority 1.00, 0.99 × 2, 0.15, 0.12.", "The band gap is direct, at the zone-boundary point k = (0, 0, 0.5). Both edges of the gap belong to the majority spin. The valence bands are as high at a point near k = (−0.29, 0.09, 0.5), to within 0.01 eV. Here k is in the reciprocal axes of the conventional cell."]}, "run_times": {"relaxation_and_ground_state": ["The learned potential PET-OMat, first guess at the structure, which DFT may not use (40 atoms): 17 s on 4 vCPUs (AMD EPYC).", "r²SCAN+U+rVV10 single point, 25 runs: from 7 s (40 atoms, 18 k-points, light settings) to 25 s (80 atoms, 9 k-points, spin-polarised, light settings) on 16 vCPUs (AMD EPYC), summing to 5.0 min.", "r²SCAN+U+rVV10 relaxation, 6 runs (spin-polarised): from 16 s (40 atoms, 36 k-points, 2 steps) to 69 s (80 atoms, 60 k-points, 2 steps) on 16 vCPUs (AMD EPYC), summing to 3.9 min.", "r²SCAN+U+rVV10 single point with band energies, 3 runs (40 atoms, 120 k-points, spin-polarised): from 35 s (bands at 15 k-points) to 61 s (bands at 115 k-points) on 16 vCPUs (AMD EPYC), summing to 2.3 min.", "Together these used 3.0 vCPU-hours."]}}